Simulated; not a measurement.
{"formula": "BaGdCuSe3", "space_group": "Cmcm", "property": "band gap and magnetic moments under pressure", "method": {"name": "r²SCAN+rVV10, from cells of slightly less and more volume with the shape and atoms relaxed, at 0 K", "program": "dft", "known_error": "In our tests of r²SCAN on nine mostly stiff crystals without moments, the gap's dE/d ln V was on average 1.0 eV from the measured one and its dE/dP 7 meV per GPa, though a soft crystal's error per GPa can be many times that, and those tests say nothing of a magnet's slopes."}, "notes": ["The remaining notes are on the crystal's structure and ground state.", "The gap in r²SCAN+rVV10 is typically 20 to 30% too narrow, by our tests.", "r²SCAN+rVV10 can choose the wrong magnetic order, or give one to a crystal that really has none."], "caution": "Some of these results are doubtful; see the notes after them.", "values": {"gap_slope_with_pressure_meV_per_GPa": -24.1, "gap_slope_with_log_volume_eV": 1.24, "least_direct_gap_slope_with_log_volume_eV": 0.1, "log_moment_slope_with_log_volume": 0.01, "hydrostatic_bulk_modulus_GPa": 51.7}, "structure": {"cell": {"a": 4.17, "b": 13.912, "c": 10.673}, "sites": [["Ba", "4c", 0, 0.2541, 0.25], ["Gd", "4a", 0, 0, 0], ["Cu", "4c", 0, 0.5328, 0.25], ["Se", "4c", 0, 0.9319, 0.25], ["Se", "8f", 0, 0.3641, 0.5638]], "relaxed_in": "r²SCAN+rVV10", "starting_structure": "a measured one from the Crystallography Open Database"}, "ground_state": {"method": "r²SCAN+rVV10", "program": "dft", "energy_above_hull_meV_per_atom": 0, "band_gap_eV": 1.24, "magnetic_order": "antiferromagnetic"}, "notes_on_the_results": {"notes": ["With 2% less and more volume (steps of 0.02 in ln V), and the shape and atoms relaxed, in the same magnetic order, the pressure changes by +1.08 and −0.99 GPa, which is a bulk modulus of 51.7 GPa. Each 1% of volume changes a by 0.27%, b by 0.43% and c by 0.30%.", "The r²SCAN+rVV10 gap changes by −26 meV when squeezed and by +23 meV when stretched, so dE/d ln V is 1.24 eV and dE/dP is −24.1 meV per GPa.", "The least direct gap changes by −2 meV when squeezed and by +2 meV when stretched, so its dE/d ln V is 0.10 eV and its dE/dP is −2.0 meV per GPa.", "The integral of the spin density's size, which is 1.19 μB per atom, changes by −0.02% when squeezed and by +0.02% when stretched, so d ln m/d ln V is 0.01.", "A slope of under 1 eV in the volume is within the method's error, so even its sign is unsure."]}, "run_times": {"this_property": ["r²SCAN+rVV10 relaxation in a fixed cell, 7 runs (24 atoms, 60 k-points, spin-polarised): from 65 s (3 steps) to 1.9 min (4 steps) on 16 vCPUs (AMD EPYC), summing to 10 min.", "r²SCAN+rVV10 single point with band energies, 3 runs (24 atoms, 60 k-points, spin-polarised): from 60 s (bands at 17 k-points) to 84 s (bands at 57 k-points) on 16 vCPUs (AMD EPYC), summing to 3.4 min.", "Together these used 3.6 vCPU-hours."]}}